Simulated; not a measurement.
{"formula": "LaPd4As3", "space_group": "P4/mmm", "property": "optical response and colour of a metal", "method": {"name": "r²SCAN", "program": "dft", "known_error": "In our tests on 21 metals, its reflectance near 633 nm missed the measured one by 4 percentage points in the median, but by 19 to 28 in copper, TiN and AuAl₂, and in an earlier test by 38 in VN."}, "notes": ["The spectrum is that of independent particles, without local fields or spin–orbit coupling. The free electrons' damping isn't calculated, but taken as 0.1 eV. The transitions between bands are smeared by 0.1 eV, and their lifetimes, which would smooth peaks and dips, are left out.", "A reflectance is a flat surface's at normal incidence, and the colour is that of its mirror reflection in daylight. They and ε are means over polarisations. The film is free-standing and has that mean ε, and the sunlight is AM1.5G. The sphere is far smaller than the wavelength, and a value for a range is a mean over photon energy.", "r²SCAN misplaces the f levels of La, so the transitions from or to them are unreliable.", "The lowest plasmon is taken as the first energy at which ε₁ rises through zero with an ε₂ under 2, or under 5 if that zero is sharp. The strongest peak of energy loss can lie far higher. Over 8 eV ε₁ often grazes zero, so the plasmon can be many eV wide, and another zero could have counted. Its energy hasn't been tested against measurement."], "values": {"unscreened_plasma_energy_of_free_electrons_eV": 4.39, "least_unscreened_plasma_energy_over_polarisations_eV": 3.8, "polarisation_of_plasmon_and_onset": "across c", "lowest_plasmon_eV": 13.72, "interband_onset_eV": null, "reflectance_percent": {"450 nm": 43, "550 nm": 45, "633 nm": 52, "650 nm": 52}, "permittivity_at_633_nm": {"ε1": -2.6, "ε2": 14}, "interband_ε2": {"0.5 eV": 41, "0.75 eV": 30, "1 eV": 24, "1.25 eV": 18, "1.5 eV": 15, "2 eV": 14, "3 eV": 10, "5 eV": 6.9}, "plasmonic_quality_−ε1/ε2_at_633_nm": 0.18, "colour_CIELAB": {"L*": 73, "a*": 6, "b*": 4, "C*": 7}, "sunlight_absorbed_by_an_opaque_piece_percent": 45, "daylight_through_a_10_nm_film_percent": 36, "width_of_hyperbolic_range_eV": 0.0, "absorption_of_a_small_sphere_in_water_um2_per_um3": {"400 to 700 nm": 20, "700 to 1350 nm": 7.7}, "mean_interband_ε2_from_800_to_2500_nm": 24}, "structure": {"cell": {"a": 4.271, "c": 8.146}, "sites": [["La", "1a", 0, 0, 0], ["Pd", "4i", 0, 0.5, 0.3245], ["As", "1b", 0, 0, 0.5], ["As", "2h", 0.5, 0.5, 0.1552]], "relaxed_in": "r²SCAN", "starting_structure": "a calculated one from the Alexandria database"}, "ground_state": {"method": "r²SCAN", "program": "dft", "energy_above_hull_meV_per_atom": 63, "magnetic_order": "none"}, "notes_on_the_results": {"notes": ["The free electrons' plasma energy is 4.39 eV (4.7 across c and 3.8 along c). The plasmon is given for light polarised across c, where the crystal conducts best. That polarisation's ε₁ first rises through zero at 1.59 eV, but with an ε₂ of 14 that is too damped to count as a plasmon. The lowest zero that is sharp, or has little loss, is the plasmon at 13.72 eV.", "For light polarised across c, the ε₂ of the transitions between bands is already over 1 at 0.3 eV, the lowest energy that is looked at, so no onset is given. A clear window, in which it stays under 1 just above the plasmon, is looked for only where the plasmon lies under 5 eV.", "At 633 nm, by axis, ε is −0.61 + 13i across c and −6.5 + 17i along c. Depending on the polarisation, it reflects 48% across c and 60% along c, a contrast of 12 points.", "The absorption of a small sphere of it in water has no strong, clear peak between 0.5 and 5 eV, but rises to 50 μm² per μm³ by 5 eV. The sphere's plasmon needs ε₁ near −3.5 and a small ε₂.", "From 2.65 eV to 3.95 eV, ε₁ is negative for one polarisation and positive for another, and that is the widest of several such stretches. But to count as hyperbolic it has to be larger in size than ε₂ in both, and no such range is 0.05 eV wide. Within that stretch it comes nearest at 3.26 eV, where ε is 2.2 + 8.8i across c and −2.2 + 8.3i along c."]}, "run_times": {"this_property": ["r²SCAN single point with independent-particle optics (8 atoms, 384 k-points, 192-point k-mesh for the optics, 142 bands, k·p interpolation between the k-points): 45 s on 4 vCPUs (AMD EPYC)."]}}